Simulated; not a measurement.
{"formula": "Y2V2O7", "space_group": "P-1", "property": "infrared spectrum", "method": {"name": "r²SCAN+U (U = 1 eV on V), from the harmonic vibrations at Γ and the Born charges, with those charges from Berry phases, and with the electronic permittivity in HSE06", "program": "dft", "known_error": "In our tests of r²SCAN on 200 measured infrared and Raman lines of 41 crystals, half of the frequencies were within 1.6% and nine in ten within 7%, soft ones worst, but no intensity was compared with a measurement; none of those tests was on a magnet."}, "notes": ["In our tests HSE06's electronic permittivity was 5% below the measured one in MnO, and 7 to 25% below PBEsol+U's in four oxides.", "By symmetry, the optical modes are 33Ag, seen in Raman spectra alone; and 30Au, seen in infrared spectra alone.", "Only a few kinds of bond are examined in naming a mode's motion, so it may also stretch others.", "The magnetic order has less symmetry than the atoms, and the modes are averaged over its domains, so any splitting that it causes is left out.", "The lines are at their harmonic, transverse frequencies. Stability away from Γ wasn't calculated. Intensities are areas, averaged over directions and for a mole of the formula as it's written. A relative one has the largest as 100, and is null where symmetry forbids the line. Only the main shares of the kinetic energy are given.", "The remaining notes are on the crystal's structure and ground state.", "In our tests on oxides, the gap in r²SCAN with a U missed measured ones by 0.5 eV on average, and was about as often too wide as too narrow.", "r²SCAN+U can choose the wrong magnetic order, or give one to a crystal that really has none.", "With a U, an order of the d orbitals can distort a crystal far more than it really does."], "caution": "Some of these results are doubtful; see the notes after them.", "structure": {"cell": {"a": 5.787, "b": 7.261, "c": 8.158, "alpha": 82.98, "beta": 81.17, "gamma": 71.27}, "sites": [["Y", "2i", 0.1805, 0.3525, 0.3456], ["Y", "2i", 0.2016, 0.8407, 0.8437], ["V", "2i", 0.2325, 0.8354, 0.4417], ["V", "2i", 0.2865, 0.3072, 0.8994], ["O", "2i", 0.0521, 0.0851, 0.3514], ["O", "2i", 0.0947, 0.6436, 0.4252], ["O", "2i", 0.1118, 0.1436, 0.9347], ["O", "2i", 0.1259, 0.5468, 0.835], ["O", "2i", 0.4163, 0.3035, 0.08], ["O", "2i", 0.4439, 0.7974, 0.6032], ["O", "2i", 0.483, 0.7788, 0.2488]], "relaxed_in": "r²SCAN+U (U = 1 eV on V)", "starting_structure": "a calculated one from the Materials Project"}, "values": {"infrared_active_lines": 30, "strongest_line_cm-1": 561, "its_intensity_km_per_mol": 2284, "total_intensity_km_per_mol": 13696, "highest_polar_longitudinal_frequency_cm-1": 888, "lines": [{"frequency_cm-1": 86, "symmetry": "Ag", "relative_intensity": null, "raman_active": true, "kinetic_energy": "Y 46%, O 42%"}, {"frequency_cm-1": 98, "symmetry": "Au", "relative_intensity": 0, "raman_active": false, "kinetic_energy": "Y 64%, O 19%, V 17%"}, {"frequency_cm-1": 111, "symmetry": "Ag", "relative_intensity": null, "raman_active": true, "kinetic_energy": "O 57%, V 24%, Y 20%"}, {"frequency_cm-1": 117, "symmetry": "Ag", "relative_intensity": null, "raman_active": true, "kinetic_energy": "Y 58%, O 23%, V 19%"}, {"frequency_cm-1": 126, "symmetry": "Ag", "relative_intensity": null, "raman_active": true, "kinetic_energy": "O 48%, Y 39%"}, {"frequency_cm-1": 130, "symmetry": "Ag", "relative_intensity": null, "raman_active": true, "kinetic_energy": "O 42%, Y 33%, V 25%"}, {"frequency_cm-1": 141, "symmetry": "Au", "relative_intensity": 0, "raman_active": false, "kinetic_energy": "O 54%, Y 38%"}, {"frequency_cm-1": 150, "symmetry": "Au", "relative_intensity": 1, "raman_active": false, "kinetic_energy": "O 70%, Y 17%", "motion": "bends V₂O₇ groups"}, {"frequency_cm-1": 154, "symmetry": "Ag", "relative_intensity": null, "raman_active": true, "kinetic_energy": "Y 56%, O 25%, V 19%"}, {"frequency_cm-1": 159, "symmetry": "Au", "relative_intensity": 1, "raman_active": false, "kinetic_energy": "Y 52%, O 36%"}, {"frequency_cm-1": 162, "symmetry": "Ag", "relative_intensity": null, "raman_active": true, "kinetic_energy": "Y 43%, O 41%, V 16%"}, {"frequency_cm-1": 173, "symmetry": "Au", "relative_intensity": 5, "raman_active": false, "kinetic_energy": "O 58%, Y 31%"}, {"frequency_cm-1": 178, "symmetry": "Ag", "relative_intensity": null, "raman_active": true, "kinetic_energy": "Y 59%, O 22%, V 19%"}, {"frequency_cm-1": 182, "symmetry": "Au", "relative_intensity": 10, "raman_active": false, "kinetic_energy": "V 37%, O 32%, Y 31%"}, {"frequency_cm-1": 193, "symmetry": "Ag", "relative_intensity": null, "raman_active": true, "kinetic_energy": "O 77%, Y 19%", "motion": "bends V₂O₇ groups"}, {"frequency_cm-1": 196, "symmetry": "Au", "relative_intensity": 4, "raman_active": false, "kinetic_energy": "O 70%, Y 18%", "motion": "bends V₂O₇ groups"}, {"frequency_cm-1": 201, "symmetry": "Au", "relative_intensity": 1, "raman_active": false, "kinetic_energy": "O 69%, Y 26%", "motion": "bends V₂O₇ groups"}, {"frequency_cm-1": 207, "symmetry": "Ag", "relative_intensity": null, "raman_active": true, "kinetic_energy": "Y 64%, O 25%"}, {"frequency_cm-1": 219, "symmetry": "Ag", "relative_intensity": null, "raman_active": true, "kinetic_energy": "Y 55%, O 28%, V 17%"}, {"frequency_cm-1": 227, "symmetry": "Au", "relative_intensity": 22, "raman_active": false, "kinetic_energy": "O 55%, Y 29%, V 16%"}, {"frequency_cm-1": 237, "symmetry": "Ag", "relative_intensity": null, "raman_active": true, "kinetic_energy": "O 71%, V 20%"}, {"frequency_cm-1": 250, "symmetry": "Au", "relative_intensity": 0, "raman_active": false, "kinetic_energy": "O 58%, V 33%", "motion": "bends V₂O₇ groups"}, {"frequency_cm-1": 260, "symmetry": "Au", "relative_intensity": 3, "raman_active": false, "kinetic_energy": "O 52%, Y 40%"}, {"frequency_cm-1": 262, "symmetry": "Ag", "relative_intensity": null, "raman_active": true, "kinetic_energy": "O 63%, Y 20%, V 17%"}, {"frequency_cm-1": 275, "symmetry": "Au", "relative_intensity": 12, "raman_active": false, "kinetic_energy": "O 64%, Y 21%", "motion": "stretches Y–O"}, {"frequency_cm-1": 289, "symmetry": "Ag", "relative_intensity": null, "raman_active": true, "kinetic_energy": "V 51%, O 42%", "motion": "stretches V–O"}, {"frequency_cm-1": 292, "symmetry": "Au", "relative_intensity": 22, "raman_active": false, "kinetic_energy": "O 48%, V 29%, Y 23%"}, {"frequency_cm-1": 305, "symmetry": "Ag", "relative_intensity": null, "raman_active": true, "kinetic_energy": "O 68%, V 20%", "motion": "stretches Y–O"}, {"frequency_cm-1": 306, "symmetry": "Au", "relative_intensity": 5, "raman_active": false, "kinetic_energy": "O 59%, V 34%", "motion": "bends V₂O₇ groups"}, {"frequency_cm-1": 311, "symmetry": "Au", "relative_intensity": 8, "raman_active": false, "kinetic_energy": "O 40%, V 31%, Y 29%", "motion": "stretches Y–O"}, {"frequency_cm-1": 321, "symmetry": "Ag", "relative_intensity": null, "raman_active": true, "kinetic_energy": "O 66%, V 29%", "motion": "bends V₂O₇ groups"}, {"frequency_cm-1": 330, "symmetry": "Au", "relative_intensity": 3, "raman_active": false, "kinetic_energy": "O 77%, V 19%", "motion": "bends V₂O₇ groups"}, {"frequency_cm-1": 338, "symmetry": "Ag", "relative_intensity": null, "raman_active": true, "kinetic_energy": "O 71%, V 25%", "motion": "bends V₂O₇ groups"}, {"frequency_cm-1": 350, "symmetry": "Ag", "relative_intensity": null, "raman_active": true, "kinetic_energy": "O 56%, V 27%, Y 17%", "motion": "bends V₂O₇ groups"}, {"frequency_cm-1": 355, "symmetry": "Au", "relative_intensity": 19, "raman_active": false, "kinetic_energy": "O 77%, V 15%", "motion": "bends V₂O₇ groups"}, {"frequency_cm-1": 363, "symmetry": "Ag", "relative_intensity": null, "raman_active": true, "kinetic_energy": "O 66%, V 28%", "motion": "bends V₂O₇ groups"}, {"frequency_cm-1": 367, "symmetry": "Au", "relative_intensity": 1, "raman_active": false, "kinetic_energy": "O 92%", "motion": "bends V₂O₇ groups"}, {"frequency_cm-1": 370, "symmetry": "Ag", "relative_intensity": null, "raman_active": true, "kinetic_energy": "O 84%", "motion": "bends V₂O₇ groups"}, {"frequency_cm-1": 380, "symmetry": "Ag", "relative_intensity": null, "raman_active": true, "kinetic_energy": "O 87%", "motion": "bends V₂O₇ groups"}, {"frequency_cm-1": 390, "symmetry": "Ag", "relative_intensity": null, "raman_active": true, "kinetic_energy": "O 80%", "motion": "bends V₂O₇ groups"}, {"frequency_cm-1": 392, "symmetry": "Au", "relative_intensity": 4, "raman_active": false, "kinetic_energy": "O 84%, V 16%", "motion": "bends V₂O₇ groups"}, {"frequency_cm-1": 406, "symmetry": "Ag", "relative_intensity": null, "raman_active": true, "kinetic_energy": "O 87%", "motion": "bends V₂O₇ groups"}, {"frequency_cm-1": 411, "symmetry": "Au", "relative_intensity": 86, "raman_active": false, "kinetic_energy": "O 87%", "motion": "bends V₂O₇ groups"}, {"frequency_cm-1": 423, "symmetry": "Au", "relative_intensity": 0, "raman_active": false, "kinetic_energy": "O 92%", "motion": "bends V₂O₇ groups"}, {"frequency_cm-1": 433, "symmetry": "Ag", "relative_intensity": null, "raman_active": true, "kinetic_energy": "O 93%", "motion": "bends V₂O₇ groups"}, {"frequency_cm-1": 440, "symmetry": "Ag", "relative_intensity": null, "raman_active": true, "kinetic_energy": "O 88%", "motion": "bends V₂O₇ groups"}, {"frequency_cm-1": 448, "symmetry": "Au", "relative_intensity": 3, "raman_active": false, "kinetic_energy": "O 87%", "motion": "bends V₂O₇ groups"}, {"frequency_cm-1": 467, "symmetry": "Ag", "relative_intensity": null, "raman_active": true, "kinetic_energy": "O 89%", "motion": "bends V₂O₇ groups"}, {"frequency_cm-1": 521, "symmetry": "Au", "relative_intensity": 24, "raman_active": false, "kinetic_energy": "O 85%", "motion": "bends V₂O₇ groups"}, {"frequency_cm-1": 561, "symmetry": "Au", "relative_intensity": 100, "raman_active": false, "kinetic_energy": "O 93%", "motion": "stretches V–O symmetrically"}, {"frequency_cm-1": 565, "symmetry": "Ag", "relative_intensity": null, "raman_active": true, "kinetic_energy": "O 90%", "motion": "stretches V–O"}, {"frequency_cm-1": 604, "symmetry": "Au", "relative_intensity": 85, "raman_active": false, "kinetic_energy": "O 68%, V 32%", "motion": "stretches V–O antisymmetrically"}, {"frequency_cm-1": 623, "symmetry": "Ag", "relative_intensity": null, "raman_active": true, "kinetic_energy": "O 80%, V 20%", "motion": "stretches V–O antisymmetrically"}, {"frequency_cm-1": 649, "symmetry": "Au", "relative_intensity": 87, "raman_active": false, "kinetic_energy": "O 79%, V 20%", "motion": "stretches V–O antisymmetrically"}, {"frequency_cm-1": 690, "symmetry": "Ag", "relative_intensity": null, "raman_active": true, "kinetic_energy": "O 83%, V 17%", "motion": "stretches V–O antisymmetrically"}, {"frequency_cm-1": 693, "symmetry": "Au", "relative_intensity": 37, "raman_active": false, "kinetic_energy": "O 66%, V 33%", "motion": "stretches V–O antisymmetrically"}, {"frequency_cm-1": 741, "symmetry": "Ag", "relative_intensity": null, "raman_active": true, "kinetic_energy": "O 69%, V 31%", "motion": "stretches V–O antisymmetrically"}, {"frequency_cm-1": 756, "symmetry": "Ag", "relative_intensity": null, "raman_active": true, "kinetic_energy": "O 71%, V 28%", "motion": "stretches V–O antisymmetrically"}, {"frequency_cm-1": 772, "symmetry": "Au", "relative_intensity": 24, "raman_active": false, "kinetic_energy": "O 95%", "motion": "stretches V–O"}, {"frequency_cm-1": 797, "symmetry": "Ag", "relative_intensity": null, "raman_active": true, "kinetic_energy": "O 98%", "motion": "stretches V–O"}, {"frequency_cm-1": 805, "symmetry": "Au", "relative_intensity": 21, "raman_active": false, "kinetic_energy": "O 76%, V 24%", "motion": "stretches V–O antisymmetrically"}, {"frequency_cm-1": 854, "symmetry": "Ag", "relative_intensity": null, "raman_active": true, "kinetic_energy": "O 70%, V 30%", "motion": "stretches V–O"}, {"frequency_cm-1": 857, "symmetry": "Au", "relative_intensity": 9, "raman_active": false, "kinetic_energy": "O 71%, V 29%", "motion": "stretches V–O antisymmetrically"}]}, "ground_state": {"method": "r²SCAN+U", "program": "dft", "energy_above_hull_meV_per_atom": 79, "magnetic_order": "ferromagnetic", "kind_of_order_is_decided_in_this_method": false}, "notes_on_the_results": {"notes": ["The second strongest line, at 649 cm⁻¹, is 87% as strong as the strongest, so a small error could make them change places.", "The Born charges, as means over directions and each element's atoms, are 4.25 for Y, 3.19 for V and −2.12 for O. A line's dipole needn't follow from the mean Born charges, since their principal values run from 1.22 to 4.25 for V and from −5.49 to 1.96 for O.", "The remaining notes are on the crystal's structure and ground state.", "The crystal's relaxation began in space group C2/m with 11 atoms in the primitive cell, and didn't keep that symmetry.", "Another structure of this formula, one from the Materials Project in space group Fd-3m, lies 39 meV per atom below the crystal.", "The magnetic order is undecided, since an order that lay near or below parallel spins in rougher runs has no final run on this structure."]}, "run_times": {"this_property": ["r²SCAN+U finite-difference Γ-point phonons with their ground state (22 atoms, 72 k-points, spin-polarised): 80 min on 16 vCPUs (Intel Xeon).", "r²SCAN+U single point with Berry-phase polarisation, 133 runs (22 atoms, 175 k-points, spin-polarised): 42 s to 3.5 min each on 16 vCPUs, summing to 3.0 h.", "HSE06 single point (22 atoms, 30 k-points, spin-polarised): 26 min on 16 vCPUs (Intel Xeon).", "HSE06 DFPT permittivity and Born charges with their ground state (22 atoms, 30 k-points, further k-points of its own for the field's response, spin-polarised): 28 min on 32 vCPUs (Intel Xeon).", "Together these used 91 vCPU-hours."]}}